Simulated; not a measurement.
{"formula": "Ca2YbReO6", "space_group": "P2_1/c", "property": "magnetic ground state among collinear orders", "method": {"name": "r²SCAN", "program": "dft", "known_error": "On compounds of Ce, Yb and the actinides in our tests, it told rightly whether a magnet has a net moment or is an antiferromagnet in 29 of 41, and gave moments to 30 of 43 that have no magnetic order. Its competing phases and elements may have used any of our builds. Put on one zero, their energies agreed within 0.13 meV per atom in nine of ten, but about one magnetic run in fifty ended in another state."}, "notes": ["The moments are spins alone, and a site's is that within a sphere whose radius is about 0.4 of its atom's shortest bond. That holds only a third to three quarters of a 4d or 5d ion's spin.", "A label such as O2 counts that element's sites, in the structure's order.", "The values with spin–orbit coupling rest on a further run, with no atom moved and the spins started along c. All the others leave it out.", "The polarisation is averaged over about 0.1 eV.", "r²SCAN binds trivalent Yb too weakly, by about 0.6 eV for each Yb atom beyond its usual error, and divalent YbCl₂ by 0.4, in our tests against measurement. It also puts Yb's filled 4f levels too high, which narrows the gap of a compound of divalent Yb or closes it.", "The ground state's two gaps alone don't show whether spin–orbit coupling has inverted the bands.", "The magnetic orders were compared without spin–orbit coupling, which is strong on Re, and can change which is lowest.", "r²SCAN can give a metal moments that are too large, or that the real one lacks, and can choose the wrong order."], "caution": "Some of these results are doubtful; see the notes after them.", "structure": {"cell": {"a": 5.537, "b": 5.77, "c": 9.713, "beta": 125.22}, "sites": [["Ca", "4e", 0.2319, 0.0565, 0.75], ["Yb", "2a", 0, 0, 0], ["Re", "2d", 0.5, 0, 0.5], ["O", "4e", 0.164, 0.1853, 0.4463], ["O", "4e", 0.2528, 0.715, 0.4359], ["O", "4e", 0.3784, 0.0406, 0.27]], "relaxed_in": "r²SCAN", "starting_structure": "a calculated one from the Open Quantum Materials Database"}, "values": {"magnetic_order": "ferrimagnetic", "kind_of_order_is_decided_in_this_method": true, "net_moment_μB_per_formula_unit": 1.0, "magnetisation_T": 0.092, "site_moments_μB": {"Yb": -0.67, "Re": 0.8, "O2": 0.05}, "spin_polarisation_at_fermi_level_percent": 100, "whole_band_gap_of_the_insulating_spin_eV": 1.99, "with_spin_orbit": {"sizes_of_spin_moments_μB": {"Yb": 0.6, "Re": 0.77}, "net_spin_moment_μB_per_formula_unit": 1.03}, "without_it_on_the_same_k_points": {"sizes_of_spin_moments_μB": {"Yb": 0.67, "Re": 0.8}, "net_spin_moment_μB_per_formula_unit": 1.0}, "list_of_orders": [{"order": "the ground state's order (spins opposed in none of the Re–Re pairs at 5.54 Å, none at 5.62 Å, none of the Yb–Yb pairs at 5.62 Å and all of the Re–Yb pairs at 3.97 Å)", "energy_meV_per_magnetic_atom": 0}, {"order": "spins opposed in none of the Re–Re pairs at 5.54 Å, half at 5.62 Å, half of the Yb–Yb pairs at 5.62 Å and half of the Re–Yb pairs at 3.97 Å", "energy_meV_per_magnetic_atom": 12.8}, {"order": "spins opposed in all of the Re–Re pairs at 5.54 Å, half at 5.62 Å, half of the Yb–Yb pairs at 5.62 Å and all of the Re–Yb pairs at 3.97 Å", "energy_meV_per_magnetic_atom": 22}]}, "ground_state": {"method": "r²SCAN", "program": "dft", "energy_above_hull_meV_per_atom": 11}, "notes_on_the_results": {"notes": ["By their coarse meshes of k-points, the list's energies can be several meV off.", "Spins are opposed in all of the Re–Yb pairs at 3.97 Å and in all at 4.00 Å.", "This is the lowest state found from 20 collinear starts. The list's distances and energies, per Yb or Re atom, are from rougher runs with fewer k-points, on the structure relaxed from parallel spins. Some spins of a parallel start turned over by themselves, so there is no relaxed parallel state to compare with. The list leaves out further states, from +24 up.", "It is a half-metal, with its gap in the minority spin.", "With an open 4f shell on Yb, the crystal may really have a gap: in our tests r²SCAN left none in NaYbS₂, to which HSE06 gave 2.2 eV."]}}